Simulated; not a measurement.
{"formula": "NiSnTaO6", "space_group": "P4_2nm", "property": "electric field gradients and quadrupole couplings", "method": {"name": "r²SCAN+U (U = 2.4 eV on Ni)", "program": "our DFT code", "known_error": "In our tests on 74 crystals, none a known magnet or with a U, 83 quadrupole couplings lay typically 10% from the measured ones, but small ones can be far off, and in four salts with nearly degenerate d orbitals Fe's Mössbauer splittings were mostly 1.6 to 3 times too large."}, "notes": ["The gradients are for atoms at rest. Vzz is the tensor's principal value of largest size. A coupling is the size of eQVzz/h, for the isotope's tabulated quadrupole moment Q (Stone, IAEA, INDC(NDS)-0833, 2021). A site's number counts its element's sites in the structure's order.", "Spin–orbit coupling is left out, which can move the gradients at and beside Sn and Ta. In our tests it moved some heavy elements' by next to nothing, and Bi's in Bi₂Se₃ by over half.", "The gradient at Ni is less sure than the known error says. In our repeats of gradients over 0.3 × 10²¹ V/m² that passed our other checks, our DFT code's and VASP's sizes differed by over a quarter at 17 of 48 sites of Ni and 12 of 44 of Ir, against 4% of all others.", "The gradients are those of the magnetic state, whose order, uneven filling of the orbitals or slight distortion can give a site a gradient or an asymmetry that the structure's symmetry forbids. Where it makes a site's atoms differ, the largest is given. An NQR line leaves out the hyperfine field of that order, which would split it.", "The remaining notes are on the crystal's structure and ground state.", "In our tests on oxides, the gap in r²SCAN with a U missed measured ones by 0.5 eV on average, and was about as often too wide as too narrow.", "r²SCAN+U can choose the wrong magnetic order, or give one to a crystal that really has none."], "caution": "Some of these results are doubtful; see the notes after them.", "structure": {"cell": {"a": 4.704, "c": 9.103}, "sites": [["Ni", "2a", 0, 0, 0], ["Sn", "2a", 0, 0, 0.3329], ["Ta", "2a", 0, 0, 0.6646], ["O", "4c", 0.1877, 0.1877, 0.8354], ["O", "4c", 0.1951, 0.1951, 0.1599], ["O", "4c", 0.1965, 0.1965, 0.5067]], "relaxed_in": "r²SCAN+U (U = 2.4 eV on Ni)", "starting_structure": "a calculated one from the Alexandria database"}, "values": {"sites": {"Ni": {"Vzz_1e21_V_per_m2": -9.94, "asymmetry": 0.01, "isotope": "61Ni", "quadrupole_coupling_size_MHz": 38.9, "highest_NQR_line_MHz": 19.5}, "Sn": {"Vzz_1e21_V_per_m2": -6.32, "asymmetry": 0.35}, "Ta": {"Vzz_1e21_V_per_m2": -26.2, "asymmetry": 0.2, "isotope": "181Ta", "quadrupole_coupling_size_MHz": 2008, "highest_NQR_line_MHz": 428}, "O1": {"Vzz_1e21_V_per_m2": 9.21, "asymmetry": 0.63, "Vzz_axis": "at 14° to its shortest bond (to Ni)", "isotope": "17O", "quadrupole_coupling_size_MHz": 5.7, "highest_NQR_line_MHz": 1.6}, "O2": {"Vzz_1e21_V_per_m2": -9.59, "asymmetry": 0.51, "Vzz_axis": "at right angles to c", "isotope": "17O", "quadrupole_coupling_size_MHz": 5.93, "highest_NQR_line_MHz": 1.7}, "O3": {"Vzz_1e21_V_per_m2": 6.0, "asymmetry": 0.85, "Vzz_axis": "towards a neighbouring Sn", "isotope": "17O", "quadrupole_coupling_size_MHz": 3.72, "highest_NQR_line_MHz": 1.01}}}, "ground_state": {"method": "r²SCAN+U", "program": "our DFT code", "energy_above_hull_meV_per_atom": 105, "magnetic_order": "ferromagnetic"}, "notes_on_the_results": {"notes": ["By Löwdin's projections, O1's p orbital along the axis of Vzz holds 1.54 electrons, and the two across it 1.74 each on average; O2's p orbital along the axis of Vzz holds 1.82 electrons, and the two across it 1.60 each on average; O3's p orbital along the axis of Vzz holds 1.60 electrons, and the two across it 1.72 each on average. These counts move charge from anions to cations, so they compare only between sites with like neighbours, and to about 0.03 electron. In our tests such counts followed large changes of a gradient, but not always those of about 10%.", "Where the asymmetry is near 1, Vzz's sign and axis say little.", "The remaining notes are on the crystal's structure and ground state.", "The electrons with a U may settle in several states, and this is the lowest that a search found in this cell."]}, "run_times": {"this_property": ["Our DFT code, r²SCAN+U single point with electric field gradients (18 atoms, 200 k-points, spin-polarised): 2.1 min on 4 vCPUs (AMD EPYC).", "Our DFT code, r²SCAN+U single point (18 atoms, 200 k-points, spin-polarised): 78 s on 4 vCPUs (AMD EPYC).", "Together these used 14 vCPU-minutes."]}}